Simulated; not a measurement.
{"formula": "InAl4Sb5", "space_group": "Imm2", "property": "surface energy and band edges", "of": {"face": "(0 1 0)", "terminations": ["AlSb, with AlSb at 2.16 Å, AlSb at 4.30 Å and InSb at 6.58 Å beneath it as cut", "AlSb, with InSb at 2.29 Å beneath it as cut"]}, "method": {"name": "r²SCAN+rVV10 on a slab, with HSE06 for the band edges that are marked so", "program": "dft", "known_error": "In our tests on ten faces, ionisation energies were on average 0.4 eV off in HSE06 and 0.8 in r²SCAN, and up to 1.1 and 1.7 too low (MgO), and seven faces' affinities 0.3 and 0.4 eV off on average, and up to 0.9 and 1.2; the surface energy is untested."}, "notes": ["The band edges are the crystal's own, and leave out the face's states in the gap, which either side may hold.", "The cut breaks 7.3 Al–Sb (2.66 to 2.67 Å) bonds per nm², for the two new faces together.", "The slab's two sides differ, so its energy and stress are their means, and any pair of numbers is in the order of the terminations.", "The slab is bare and stoichiometric. A learned potential (PET-OMat) chose its cut and starting positions, from which r²SCAN+rVV10 relaxed it, with its middle held. A reconstruction may have been missed.", "The remaining notes are on the crystal's structure and ground state.", "The gap in r²SCAN+rVV10 is typically 20 to 30% too narrow, by our tests.", "With spin–orbit coupling a gap in r²SCAN+rVV10 is usually too narrow, so it needn't be nearer the real one than the gap without."], "structure": {"cell": {"a": 4.401, "b": 22.021, "c": 6.23}, "sites": [["In", "2a", 0, 0, 0], ["Al", "4d", 0, 0.2021, 0.0005], ["Al", "4d", 0, 0.3975, 0.9989], ["Sb", "2b", 0, 0.5, 0.2244], ["Sb", "4d", 0, 0.1053, 0.2564], ["Sb", "4d", 0, 0.3, 0.2548]], "relaxed_in": "r²SCAN+rVV10", "starting_structure": "a calculated one, made by putting other elements into a structure from the Materials Project or the Crystallography Open Database and relaxing it with the learned potential PET-OMat", "slab": {"atoms": 20, "thickness_A": 22.0, "surface_cell": {"a": 4.4, "b": 6.23, "gamma": 90.0}}}, "values": {"mean_surface_energy_J_per_m2": 0.75, "ionisation_energy_eV": [4.94, 4.9], "electron_affinity_eV": [3.66, 3.62], "ionisation_energy_hse06_eV": [5.08, 5.03], "electron_affinity_hse06_eV": [3.48, 3.43], "empty_surface_states_below_conduction_bottom_eV": 0.52, "mean_tensile_surface_stress_averaged_over_directions_N_per_m": 0.5, "outer_atoms_move_out_from_slab_middle_A": [{"Sb": 0.22, "Al": -0.53}, {"Al": -0.49, "Sb": 0.28}]}, "ground_state": {"method": "r²SCAN+rVV10", "program": "dft", "energy_above_hull_meV_per_atom": 3, "magnetic_order": "none"}, "notes_on_the_results": {"notes": ["The values leave out spin–orbit coupling, which takes the crystal's gap from 1.28 to 1.10 eV, and can move both band edges.", "Another cut of this face gives 0.68 J/m², as the mean of its two sides.", "Another cut of this face gives 0.75 J/m²."]}, "run_times": {"this_property": ["The learned potential PET-OMat, first guess at the structure, which DFT may not use (10 atoms): 9 s on 4 vCPUs (AMD EPYC).", "The learned potential PET-OMat, screening and relaxations of candidate slabs, 4 runs (at most 128 atoms): from 78 s (1 face) to 4.2 min (14 faces) on 16 vCPUs, summing to 9.2 min.", "r²SCAN+rVV10 single point, 29 runs: from 9 s (20 atoms, 36 k-points) to 7.1 min (100 atoms, 28 k-points, cell with vacuum) on 16 vCPUs (AMD EPYC), summing to 50 min.", "r²SCAN+rVV10 single point, 9 runs (10 atoms): from 12 s (48 k-points) to 32 s (140 k-points) on 4 vCPUs (AMD EPYC), summing to 2.7 min.", "r²SCAN+rVV10 relaxation in a fixed cell, 3 runs (10 atoms, 12 k-points, cell with vacuum, 4 steps): 18 to 20 s each on 4 vCPUs (AMD EPYC), summing to 57 s.", "r²SCAN+rVV10 relaxation in a fixed cell, 11 runs (cell with vacuum): from 18 s (20 atoms, 20 k-points, 4 steps) to 10 min (80 atoms, 20 k-points, 7 steps) on 16 vCPUs (AMD EPYC), summing to 23 min.", "r²SCAN+rVV10 single point with band energies, 5 runs (cell with vacuum): from 29 s (20 atoms, 35 k-points, bands at 26 k-points) to 7.0 min (80 atoms, 35 k-points, bands at 17 k-points) on 16 vCPUs (AMD EPYC), summing to 14 min.", "r²SCAN+rVV10 single point with band energies, 2 runs (10 atoms, bands at 1 k-point): 9 s (25 k-points) and 13 s (64 k-points) on 4 vCPUs (AMD EPYC).", "HSE06 single point with band energies (10 atoms, 64 k-points, bands at 3 k-points): 66 s on 16 vCPUs (AMD EPYC).", "HSE06 single point, 4 runs (cell with vacuum): from 77 s (10 atoms, 12 k-points) to 19 min (30 atoms, 8 k-points) on 16 vCPUs (AMD EPYC), summing to 24 min.", "HSE06 single point, 2 runs (60 atoms, cell with vacuum): 42 min (3 k-points) and 52 min (6 k-points) on 32 vCPUs (AMD EPYC).", "Together these used 83 vCPU-hours.", "These runs were for 8 cuts of its faces together."]}}